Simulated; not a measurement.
{"title": "A matched pair for the selective deposition of Mo: MoCl₅, with aniline as the inhibitor, on Ru(0001) and on SiO₂", "precursor": "MoCl₅ [molybdenum pentachloride]", "inhibitor": "aniline", "co-reactant": "H₂ [hydrogen]", "series": ["Selective deposition: MoCl₅ [molybdenum pentachloride], after aniline, on two surfaces. The first is each member in turn, and the second is amorphous SiO₂ with 4.1 OH per nm²", "Selective deposition: each precursor, after aniline, on two surfaces. The first is bare Ru(0001), and the second is amorphous SiO₂ with 4.1 OH per nm²", "Selective deposition: MoCl₅ [molybdenum pentachloride], after each inhibitor, on two surfaces. The first is bare Ru(0001), and the second is amorphous SiO₂ with 4.1 OH per nm²"], "method": "Plane-wave PAW DFT, on periodic slabs. Learned potentials quenched any glass and proposed the poses and paths, and r²SCAN+rVV10 refined the lowest, so it gives the structures, bond lengths and charges. The other functionals' energies are single points on those structures, with hybrids only where the slab has a gap. A lower pose or path may exist, and only a few sorts of first reaction were searched. On a layer those were up to three sorts at what is left of the surface, and one attack on the inhibitor.", "known_errors": "Such calculations failed our test of whether they predict a measured selectivity. A kinetic rule, which we fixed beforehand, turned their energies into a call of growth on one surface, on the other, or with no selectivity. It was right for 22 of 50 published cases (44%), where always saying “no selectivity” is right for 25. Of the 25 selective cases it got 6 and had 3 backwards, and it called 9 of the other 25 selective. Where all the functionals agreed it was right for 19 of 38. On 24 further cases it got 11, as does that same guess. This tests the slabs, the energies and that rule together, and says nothing of any one energy's accuracy. The simpler comparisons of rates that are given here weren't tested themselves, and neither they nor the methods' agreement should be read as a forecast of whether or where a film grows. Each surface is one small, ideal patch, which is taken to stay as it is. A rate is that of the most reactive site that was found, however scarce, so a face with few such sites can seem as reactive as one with many. Steps, grain boundaries, dirt, later reactions, the precursor's decomposition in the gas and the growth of nuclei are left out, so a ratio of first steps' rates isn't a film's selectivity. This method's transition states missed our check against measurements: r²SCAN+rVV10 put 18 of 19, mostly of small molecules on silicon and metals, lower against the gas than experiments do, and was off by 0.38 eV on average (76% of their mean size, or 3.7 decades in a rate at 250 °C), and rev-vdW-DF2 by 0.30 eV (59%). A second check judged r²SCAN+rVV10's mean errors by pass marks that we fixed beforehand. Its measurements are mostly of small molecules, and its desorptions mostly of weakly bound ones, near 200 K. The 55 free-energy barriers to desorption from metals were 22% off, mostly too high, which passes, but is no better than guessing one value for all (rev-vdW-DF2 was 30% off, mostly too low, and misses). Without Au and Ag r²SCAN+rVV10's error is 32%, which would miss. The 31 on bare oxides and graphite were 18% off, which passes (rev-vdW-DF2 was 29% off, and misses). The 20 prefactors of desorption were 1.5 decades off, mostly too high, which only just passes, but is no better than guessing one value for all. The 16 free-energy barriers to a first reaction on metals were 26% off, mostly too low, which misses (rev-vdW-DF2 was 26% off, mostly too low, and misses). The 14 free-energy barriers to a layer's decomposition on metals were 51% off, mostly too high, which misses, and is no better than guessing one value for all (rev-vdW-DF2 was 50% off, and misses). The worst was four times too high, in a perfect layer that left its fragments no free site, and 3 more layers gave no value. The 10 chances that a precursor reacts at a collision were 4.2 decades off, too high in 8, which misses, and is no better than guessing one value for all (rev-vdW-DF2 was 4.0 decades off, too high in 8, and misses). About half of those references are our estimates from the dose that saturates a face, whereas the calculation is for its best site. The 12 chances that H₂ or CH₄ reacts at a collision with a metal were 1.6 decades off, too high in 12, which passes (rev-vdW-DF2 was 1.0 decades off, too high in 10, and passes). The 43 full layers' densities were 27% off, which misses. On metals the outcome was right for 42 of 43 molecules that react on heating, and 18 of 27 that leave whole, which misses. Another 5 of its slowest cases hadn't ended. No rate was checked for a precursor of Mo, Ru or Hf, on a native oxide, or for any precursor on a layer. The SiO₂ slab isn't in its lowest form. The values here count from the slab as it was prepared, unless they say otherwise.", "definitions": "Energies are electronic ones, in eV, with no zero-point term. A binding energy, a top and a reaction energy count from the surface and the molecule apart, and are negative where they lie lower. A reaction's top is its highest saddle, or what stands in for one, and its products may lie higher still. Its barrier is that top above the whole molecule's bound state, as it's given. No barrier was searched between that state and the gas or a path's start, so the desorption barrier is taken as the binding's size. A reaction's values are those of the site where its path was followed, and its product may lie lower at another. A table of the fastest reaction's rates takes each method's own fastest at each temperature. But on a layer each reaction's way in from the gas was followed too, and gives the top where it's the harder step. A layer's loss counts from the intact layer, with any co-reactant apart. It's that of one of the better-held molecules, so a weaker one may go sooner, and the last ones later. A method that has no value for it is given r²SCAN+rVV10's in the fates. Those and the uptakes are a freshly dosed layer's, before any co-reactant. A star marks what is bound to the surface, and ·H a molecule or ligand that has taken up a hydrogen.", "rates": {"about": "Rates are by transition-state theory, from each named method's energies on r²SCAN+rVV10's structures, with a value for each temperature. The spread is the range of the methods' logarithms. rev-vdW-DF2 and optB88-vdW are close kin, so their agreement shows little. Gases are ideal, with their translation, rigid rotation, symmetry number and spin. Calculated vibrations are r²SCAN+rVV10's harmonic ones, of the whole molecule and of the surface's light atoms that it engages. A small imaginary one counts as real, and any under 50 cm⁻¹ is raised to that. Vibrations from the clean face are r²SCAN+rVV10's harmonic ones for the same sort of state without the inhibitor, so they leave out any entropy that crowding takes. Estimated vibrations come from a rule of ours, which turns a gas's rigid motions into soft vibrations and is fitted to calculated ones, so their prefactors are only typical ones. On 919 calculated states, most of them outside that fit, it misses the free energy's thermal part by 12% on average (about 13-fold in a rate at 280 °C), and by far more with bulky ligands, so it's shifted to match a like calculated state where there is one. Every site is taken to cover 0.2 nm², to match the calculated one, to ignore its neighbours and to trap each molecule that strikes it while it's empty. Desorption follows from that by detailed balance. “At once” marks a constant over kT/h, about 10¹³ s⁻¹, where this theory fails and no spread is given. A reaction's rate is how fast an unreacted site is converted for good, if that were its only reaction. A product can fall back until its by-product leaves, or until a further step uses it up, which is assumed to take a second. Only the time that a site spends unreacted is counted, so a rate can exceed that step's. A layer's group that leaves as a molecule counts as lost only once it's in the gas. An H atom that splits off an arriving molecule on a metal is assumed not to return. The rate includes the wait for a molecule, so it can't exceed the collisions, and methods that all reach that limit may still differ on the barrier. Tunnelling, other conformers and a weakly bound molecule's free gliding are left out, so the spread isn't the whole error. These are single steps on an ideal face, and not rates of growth.", "celsius": [250, 400, 550], "pressures_Pa": {"precursor": 10, "inhibitor": 100, "co-reactant": 100}}, "surfaces": {"Ru(0001)": {"is": "bare Ru(0001)", "work_function_eV": {"r²SCAN+rVV10": 5.15}}, "SiO₂": {"is": "amorphous SiO₂ with 4.1 OH per nm²", "note": "This is one patch of 1.5 nm² of one glass, whose sites differ from each other and from other patches'. It has strained small rings, and hollows about 5 Å deep.", "slab's_band_edges_from_the_vacuum_eV": {"r²SCAN+rVV10": {"highest_filled": -8.15, "lowest_empty": -1.93}, "HSE06-D3(BJ)": {"highest_filled": -9.09, "lowest_empty": -1.75}}}}, "precursor_on_the_clean_surfaces": {"Ru(0001)": {"cell": "1.01 nm², 64 atoms before the gas, 3×3 k-points and 510 eV", "whole_molecule": {"held_by": "3 bonds between its Mo and the face's Ru and 6 bonds between its Cl and the face's Ru", "shortest_distances_Å": {"its Mo to the face's Ru": 2.47, "its Cl to the face's Ru": 2.39}, "its_most_stretched_bond": "Mo–Cl, by 16%", "bader_charge_of_the_bound_molecule_e": -1.02, "binding_energy_eV": {"r²SCAN+rVV10": -5.96, "rev-vdW-DF2": -5.23, "optB88-vdW": -5.1, "spread": "0.86 eV (14%)"}, "vibrations": "calculated", "desorption": {"log10_prefactor_per_second_at_400_C": 18.1, "log10_rate_constant_per_second": {"r²SCAN+rVV10": [-37.9, -25.4, -17.5], "rev-vdW-DF2": [-30.9, -19.9, -13.0], "optB88-vdW": [-29.7, -19.0, -12.2], "spread": [8.2, 6.4, 5.3]}}}, "fastest_reaction_by_r²SCAN+rVV10_at_400_C": {"equation": "MoCl₅ → MoCl₄* + Cl*", "doubts": ["Some of these results are doubtful; see the notes after them."], "sort": "scission of its Mo–Cl bond", "lengths_at_its_top_Å": {"Mo–Cl, parting": 3.09}, "bader_charge_of_the_gas's_atoms_at_its_end_e": -1.36, "barrier_eV": {"r²SCAN+rVV10": 0.14, "rev-vdW-DF2": 0.15, "optB88-vdW": 0.14, "spread": "0.01 eV (7%)"}, "top_eV": {"r²SCAN+rVV10": -5.82, "rev-vdW-DF2": -5.08, "optB88-vdW": -4.96, "spread": "0.86 eV (15%)"}, "reaction_energy_eV": {"r²SCAN+rVV10": -6.77, "rev-vdW-DF2": -5.88, "optB88-vdW": -5.75, "spread": "1.02 eV (15%)"}, "vibrations": "calculated", "log10_prefactor_per_second_at_400_C": 12.7, "notes_on_the_results": {"doubts": ["Its reaction energy is that of a lower form of the product, to which no way was calculated."]}}, "log10_rate_of_the_fastest_reaction_per_site_per_second": {"r²SCAN+rVV10": [4.1, 4.1, 4.0], "rev-vdW-DF2": [4.1, 4.0, 3.8], "optB88-vdW": [4.1, 4.0, 3.8], "spread": [0.0, 0.1, 0.2]}}, "SiO₂": {"cell": "1.45 nm², 101 atoms before the gas, 1×1 k-points and 540 eV", "whole_molecule": {"held_by": "1 bond between its Mo and the face's O and 1 hydrogen bond between its Cl and the face's H", "shortest_distances_Å": {"its Mo to the face's O": 2.28, "its Cl to the face's H": 2.11}, "bader_charge_of_the_bound_molecule_e": -0.04, "binding_energy_eV": {"r²SCAN+rVV10": -1.08, "rev-vdW-DF2": -0.9, "optB88-vdW": -1.18, "HSE06-D3(BJ)": -1.15, "spread": "0.28 eV (26%)"}, "vibrations": "calculated", "desorption": {"log10_prefactor_per_second_at_400_C": 17.6, "log10_rate_constant_per_second": {"r²SCAN+rVV10": [8.3, 10.4, 11.7], "rev-vdW-DF2": [10.0, 11.7, 12.8], "optB88-vdW": [7.4, 9.7, 11.1], "HSE06-D3(BJ)": [7.6, 9.9, 11.3], "spread": [2.6, 2.0, 1.7]}}}, "fastest_reaction_by_r²SCAN+rVV10_at_400_C": {"equation": "O–H* + MoCl₅ → O–MoCl₄* + HCl", "doubts": ["Some of these results are doubtful; see the notes after them."], "sort": "exchange of its Cl with the face's O–H", "lengths_at_its_top_Å": {"O–H, parting": 1.83, "H–Cl, forming": 1.31, "Mo–O, forming": 1.96}, "barrier_eV": {"r²SCAN+rVV10": 0.66, "rev-vdW-DF2": 0.6, "optB88-vdW": 0.56, "HSE06-D3(BJ)": 0.64, "spread": "0.10 eV (15%)"}, "top_eV": {"r²SCAN+rVV10": -0.41, "rev-vdW-DF2": -0.31, "optB88-vdW": -0.62, "HSE06-D3(BJ)": -0.51, "spread": "0.31 eV (76%)"}, "reaction_energy_with_the_by_product_in_the_gas_eV": {"r²SCAN+rVV10": -0.2, "rev-vdW-DF2": -0.15, "optB88-vdW": -0.4, "HSE06-D3(BJ)": -0.35, "spread": "0.25 eV (125%)"}, "the_same_with_the_product_settled_to_a_lower_form_which_the_rates_do_not_use_eV": {"r²SCAN+rVV10": -0.67, "rev-vdW-DF2": -0.5, "optB88-vdW": -0.65, "HSE06-D3(BJ)": -0.72, "spread": "0.22 eV (33%)"}, "desorption_barrier_of_the_by_product_eV": {"r²SCAN+rVV10": 0.34, "rev-vdW-DF2": 0.31, "optB88-vdW": 0.4, "HSE06-D3(BJ)": 0.37, "spread": "0.09 eV (26%)"}, "vibrations": "calculated", "log10_prefactor_per_second_at_400_C": 13.3, "notes_on_the_results": {"doubts": ["Another proposed path, which might be lower, came to nothing in DFT."]}}, "log10_rate_of_the_fastest_reaction_per_site_per_second": {"r²SCAN+rVV10": [3.1, 2.3, 1.8], "rev-vdW-DF2": [2.2, 1.6, 1.2], "optB88-vdW": [4.1, 3.7, 3.1], "HSE06-D3(BJ)": [3.8, 3.0, 2.4], "spread": [1.9, 2.1, 1.9]}, "other_reactions": [{"equation": "MoCl₅ → MoCl₄* + Cl*", "no_result": "DFT followed it, but its top, its product or its rate was unsound, so its values are left out. As calculated it wasn't clearly faster than those that are given, though it might be."}]}}, "inhibitor_on_the_clean_surfaces": {"Ru(0001)": {"cell": "1.01 nm², 64 atoms before the gas, 3×3 k-points and 510 eV", "whole_molecule": {"held_by": "3 bonds between its C and the face's Ru and 1 bond between its N and the face's Ru", "shortest_distances_Å": {"its C to the face's Ru": 2.15, "its N to the face's Ru": 2.21}, "its_most_stretched_bond": "C–C, by 4%", "bader_charge_of_the_bound_molecule_e": -0.29, "binding_energy_eV": {"r²SCAN+rVV10": -3.48, "rev-vdW-DF2": -3.03, "optB88-vdW": -2.75, "spread": "0.73 eV (21%)"}, "vibrations": "calculated", "desorption": {"log10_prefactor_per_second_at_400_C": 18.7, "log10_rate_constant_per_second": {"r²SCAN+rVV10": [-14.3, -6.9, -2.2], "rev-vdW-DF2": [-10.0, -3.5, 0.5], "optB88-vdW": [-7.2, -1.4, 2.2], "spread": [7.1, 5.5, 4.4]}}}, "fastest_reaction_by_r²SCAN+rVV10_at_400_C": {"equation": "aniline → NHPh* + H*, by N–H scission", "doubts": ["Some of these results are doubtful; see the notes after them."], "sort": "scission of its N–H bond", "lengths_at_its_top_Å": {"N–H, parting": 1.45}, "bader_charge_of_the_gas's_atoms_at_its_end_e": -1.01, "barrier_eV": {"r²SCAN+rVV10": 0.95, "rev-vdW-DF2": 0.91, "optB88-vdW": 0.94, "spread": "0.04 eV (4%)"}, "reaction_energy_eV": {"r²SCAN+rVV10": -3.47, "rev-vdW-DF2": -3.03, "optB88-vdW": -2.73, "spread": "0.74 eV (21%)"}, "vibrations": "calculated and estimated", "log10_prefactor_per_second_at_400_C": 13.4, "notes_on_the_results": {"doubts": ["By r²SCAN+rVV10 at 400 °C its H could return within a second, so its rate holds only if that H is carried off.", "Its reaction energy is that of a lower form of the product, to which no way was calculated."]}}, "log10_rate_of_the_fastest_reaction_per_site_per_second": {"r²SCAN+rVV10": [5.3, 5.3, 5.3], "rev-vdW-DF2": [5.3, 5.3, 5.3], "optB88-vdW": [5.3, 5.3, 5.3], "spread": [0.0, 0.0, 0.0]}, "other_reactions": [{"equation": "aniline → C₆H₆N* + H*, by C–H scission", "r²SCAN+rVV10": {"reaction_energy_eV": -3.14}}]}, "SiO₂": {"cell": "1.45 nm², 101 atoms before the gas, 1×1 k-points and 540 eV", "whole_molecule": {"held_by": "1 hydrogen bond between its N and the face's H", "shortest_distances_Å": {"its N to the face's H": 1.73}, "bader_charge_of_the_bound_molecule_e": 0.11, "binding_energy_eV": {"r²SCAN+rVV10": -1.13, "rev-vdW-DF2": -1.03, "optB88-vdW": -1.3, "HSE06-D3(BJ)": -1.16, "ωB97M-V": -1.17, "spread": "0.27 eV (24%)"}, "vibrations": "calculated", "desorption": {"log10_prefactor_per_second_at_400_C": 17.1, "log10_rate_constant_per_second": {"r²SCAN+rVV10": [7.5, 9.6, 11.0], "rev-vdW-DF2": [8.5, 10.4, 11.6], "optB88-vdW": [5.8, 8.4, 9.9], "HSE06-D3(BJ)": [7.2, 9.4, 10.8], "ωB97M-V": [7.1, 9.4, 10.8], "spread": [2.7, 2.0, 1.7]}}}, "fastest_reaction_by_r²SCAN+rVV10_at_400_C": {"equation": "OH* + aniline → NHPh* + H₂O", "doubts": ["Some of these results are doubtful; see the notes after them."], "sort": "condensation of its N–H with the face's O–H group", "lengths_at_its_top_Å": {"N–H, parting": 1.34, "O–H, parting": 1.34, "Si–N, forming": 1.85, "H–O, forming": 1.18}, "barrier_eV": {"r²SCAN+rVV10": 1.66, "rev-vdW-DF2": 1.54, "optB88-vdW": 1.68, "HSE06-D3(BJ)": 1.67, "ωB97M-V": 1.8, "spread": "0.26 eV (16%)"}, "desorption_barrier_of_the_by_product_eV": {"r²SCAN+rVV10": 0.5, "rev-vdW-DF2": 0.38, "optB88-vdW": 0.46, "HSE06-D3(BJ)": 0.39, "ωB97M-V": 0.47, "spread": "0.12 eV (24%)"}, "vibrations": "calculated", "log10_prefactor_per_second_at_400_C": 11.8, "notes_on_the_results": {"doubts": ["An approximate top stands in for its transition state, so its rate is rough.", "Its top is a saddle that a separate search of ours found, and wasn't converged again here."]}}, "log10_rate_of_the_fastest_reaction_per_site_per_second": {"r²SCAN+rVV10": [-4.9, -3.9, -3.2], "rev-vdW-DF2": [-4.7, -3.7, -3.1], "optB88-vdW": [-3.6, -2.8, -2.3], "HSE06-D3(BJ)": [-4.7, -3.7, -3.1], "ωB97M-V": [-5.9, -4.7, -3.8], "spread": [2.3, 1.9, 1.5]}, "other_reactions": [{"equation": "aniline → NHPh* + H*, by N–H scission, opening one of the face's Si–O bonds", "r²SCAN+rVV10": {"reaction_energy_eV": -0.46}, "notes_on_the_results": {"doubts": ["At 400 °C its product mostly falls back."]}}]}}, "inhibitor_layers": {"Ru(0001)": {"form": "a layer of C₆H₆N from aniline, held by N–Ru and C–Ru bonds (aniline → C₆H₆N* + ½ H₂)", "molecules_in_the_cell": 3, "molecules_per_nm2": 1.9, "height_Å": 2.6, "bonds_to_the_face": {"N–Ru": {"for_each_molecule": 1.0, "mean_Å": 2.14}, "C–Ru": {"for_each_molecule": 4.7, "mean_Å": 2.28}}, "share_of_the_face_hidden_from_above": 0.74, "widest_opening_from_above_Å": 3.6, "widest_opening_with_one_missing_Å": 6.8, "energy_of_adding_the_first_eV": {"r²SCAN+rVV10": -2.85, "rev-vdW-DF2": -2.47, "optB88-vdW": -2.26, "spread": "0.59 eV (21%)"}, "loss_by_H₂": {"equation": "C₆H₆N* + H₂ → aniline + H*", "doubts": ["Some of these results are doubtful; see the notes after them."], "top_eV": {"rev-vdW-DF2": -0.07, "optB88-vdW": 0.04}, "note": "In r²SCAN+rVV10 its top is crossed far faster than this, and the rate is set by the escape of what leaves.", "reaction_energy_with_the_by_product_adsorbed_eV": {"rev-vdW-DF2": -0.86, "optB88-vdW": -0.77}, "reaction_energy_with_the_by_product_in_the_gas_eV": {"r²SCAN+rVV10": 1.84, "rev-vdW-DF2": 1.58, "optB88-vdW": 1.45, "spread": "0.39 eV (21%)"}, "vibrations": "calculated", "log10_rate_per_molecule_per_second": {"r²SCAN+rVV10": [-9.3, -5.1, -2.5], "rev-vdW-DF2": [-6.8, -3.2, -0.9], "optB88-vdW": [-5.6, -2.2, -0.2], "spread": [3.7, 2.9, 2.3]}, "notes_on_the_results": {"doubts": ["The layer is crowded, in that its weakest molecule gains 0.5 eV less than a lone one in r²SCAN+rVV10. Any one molecule's loss can relieve that, so a fast loss may only thin the layer."]}}}, "SiO₂": {"form": "a layer of C₆H₆N from aniline, held by N–Si bonds, in place of some of the face's OH (aniline + OH* → C₆H₆N* + H₂O)", "molecules_in_the_cell": 5, "molecules_per_nm2": 3.4, "height_Å": 3.9, "bonds_to_the_face": {"N–Si": {"mean_Å": 1.7}}, "hydrogen_bonds": {"the face's O–H to its N": {"for_each_molecule": 0.2, "mean_Å": 1.78}, "its N–H to the face's O": {"for_each_molecule": 0.2, "mean_Å": 2.17}}, "share_of_the_face_hidden_from_above": 0.81, "widest_opening_from_above_Å": 3.2, "widest_opening_with_one_missing_Å": 4.3, "energy_of_adding_the_first_eV": {"r²SCAN+rVV10": 0.11, "rev-vdW-DF2": 0.12, "optB88-vdW": -0.07, "HSE06-D3(BJ)": -0.05, "ωB97M-V": 0.0, "spread": "0.19 eV (173%)"}, "notes_on_the_results": {"doubts": ["By r²SCAN+rVV10 this form wouldn't be taken up in 100 s at 100 Pa and then stay for a second, between 100 and 300 °C, so the layer may not form.", "At 200 °C, with the inhibitor at 100 Pa and what it gives off at 0.1 Pa, this layer's free energy is about 0.4 eV a cell above that of a layer of 1 molecule, by r²SCAN+rVV10 and a lone molecule's thermal terms. So it would fill only with more of the inhibitor, or less of that gas."]}}}, "precursor_on_a_full_layer": {"Ru(0001)": {"cell": "1.57 nm², with 139 atoms in the slab and its layer, 2×2 k-points and a cutoff of 510 eV", "doubts": ["Some of these results are doubtful; see the notes after them."], "not_searched": ["No further reaction was searched, since in the learned potential the precursor reacts freely with the face itself."], "whole_molecule": {"held_by": "bonding of its Mo to the face's Ru, bonding of its Cl to the face's Ru and hydrogen bonding of its Cl to an inhibitor's H", "shortest_distances_Å": {"its Mo to the face's Ru": 2.48}, "height_of_its_Mo_above_the_undisturbed_layer's_highest_heavy_atom_Å": 0.0, "bader_charge_of_the_bound_molecule_e": -1.41, "binding_energy_eV": {"r²SCAN+rVV10": -4.34, "rev-vdW-DF2": -3.86, "optB88-vdW": -4.08, "spread": "0.48 eV (11%)"}, "vibrations": "estimated", "desorption": {"log10_prefactor_per_second_at_400_C": 18.6, "log10_rate_constant_per_second": {"r²SCAN+rVV10": [-22.4, -13.2, -7.4], "rev-vdW-DF2": [-17.8, -9.7, -4.5], "optB88-vdW": [-19.9, -11.3, -5.9], "spread": [4.6, 3.5, 2.9]}}}, "fastest_reaction_by_r²SCAN+rVV10_at_400_C": {"equation": "MoCl₅ → MoCl₄* + Cl*, where the product has changes beyond this equation (2 more Cl parted from the Mo)", "doubts": ["Some of these results are doubtful; see the notes after them."], "sort": "scission of its Mo–Cl bond", "lengths_at_its_top_Å": {"Mo–Cl, parting": 2.93}, "barrier_eV": "Its top lies below the bound state that is given.", "top_eV": {"r²SCAN+rVV10": -4.42, "rev-vdW-DF2": -3.82, "optB88-vdW": -4.03, "spread": "0.60 eV (14%)"}, "reaction_energy_eV": {"r²SCAN+rVV10": -5.13, "rev-vdW-DF2": -4.62, "optB88-vdW": -4.7, "spread": "0.51 eV (10%)"}, "vibrations": "from the clean face and estimated", "notes_on_the_results": {"doubts": ["Its saddle wasn't followed down to the reactants and the products.", "The search moved inhibitors by up to 2.5 Å across the face, and the energies include that. No barrier to those moves was calculated, so the layer may block more than this shows.", "Other bonds changed too, or an inhibitor was pushed up, and the energies include that."]}}, "log10_rate_of_the_fastest_reaction_per_site_per_second": {"r²SCAN+rVV10": [4.1, 4.1, 4.0], "rev-vdW-DF2": [4.1, 4.1, 4.0], "optB88-vdW": [4.1, 4.0, 3.7], "spread": [0.0, 0.1, 0.3]}, "notes_on_the_results": {"doubts": ["The search moved inhibitors by up to 2.6 Å across the face, and the energies include that. No barrier to those moves was calculated, so the layer may block more than this shows."]}}, "SiO₂": "It wasn't calculated, since this layer isn't shown to stay at any of these temperatures, by any of the methods."}, "precursor_on_a_layer_with_one_molecule_missing": {"Ru(0001)": {"cell": "1.57 nm², with 126 atoms in the slab and its layer, 2×2 k-points and a cutoff of 510 eV", "not_searched": ["No further reaction was searched, since in the learned potential the precursor reacts freely with the face itself."], "whole_molecule": {"held_by": "bonding of its Mo to the face's Ru and bonding of its Cl to the face's Ru", "shortest_distances_Å": {"its Cl to the face's Ru": 2.4, "its Mo to the face's Ru": 2.49}, "height_of_its_Mo_above_the_undisturbed_layer's_highest_heavy_atom_Å": 0.0, "bader_charge_of_the_bound_molecule_e": -1.26, "binding_energy_eV": {"r²SCAN+rVV10": -6.19, "rev-vdW-DF2": -5.45, "optB88-vdW": -5.38, "spread": "0.81 eV (13%)"}, "vibrations": "estimated", "desorption": {"log10_prefactor_per_second_at_400_C": 18.6, "log10_rate_constant_per_second": {"r²SCAN+rVV10": [-40.3, -27.1, -18.8], "rev-vdW-DF2": [-33.1, -21.6, -14.3], "optB88-vdW": [-32.5, -21.1, -13.8], "spread": [7.8, 6.0, 5.0]}}}, "fastest_reaction_by_r²SCAN+rVV10_at_400_C": {"equation": "MoCl₅ → MoCl₄* + Cl*", "doubts": ["Some of these results are doubtful; see the notes after them."], "sort": "scission of its Mo–Cl bond", "lengths_at_its_top_Å": {"Mo–Cl, parting": 3.02}, "barrier_eV": {"r²SCAN+rVV10": 0.18, "rev-vdW-DF2": 0.11, "optB88-vdW": 0.14, "spread": "0.07 eV (39%)"}, "top_eV": {"r²SCAN+rVV10": -6.01, "rev-vdW-DF2": -5.34, "optB88-vdW": -5.24, "spread": "0.77 eV (13%)"}, "reaction_energy_eV": {"r²SCAN+rVV10": -6.64, "rev-vdW-DF2": -5.94, "optB88-vdW": -5.84, "spread": "0.80 eV (12%)"}, "vibrations": "from the clean face and estimated", "log10_prefactor_per_second_at_400_C": 13.2, "notes_on_the_results": {"doubts": ["By r²SCAN+rVV10 at 400 °C its product mostly falls back, so its rate rests on the assumed further step, and would be higher if that is quicker, as when its parts move apart on the metal or one of them desorbs.", "Its saddle wasn't followed down to the reactants and the products.", "Other bonds changed too, or an inhibitor was pushed up, and the energies include that."]}}, "log10_rate_of_the_fastest_reaction_per_site_per_second": {"r²SCAN+rVV10": [4.0, 3.4, 3.0], "rev-vdW-DF2": [4.1, 3.7, 3.2], "optB88-vdW": [4.0, 3.5, 3.0], "spread": [0.1, 0.3, 0.2]}}, "SiO₂": "It wasn't calculated, since this layer isn't shown to stay at any of these temperatures, by any of the methods."}, "comparison": {"about": "These are calculated steps on ideal slabs, and no forecast of whether or where a film grows, even where the methods agree. A rule that we built on such steps called 22 of 50 published cases of selective deposition rightly (44%), where always saying “no selectivity” gets 25. What follows comes from the same states as the rates above. The precursor's uptake is how often an empty site gains it for at least a second. Where the bound molecule stays that long, every collision is assumed to count, less any that a calculated saddle before that state turns back. Otherwise it's the collisions times the chance of its likeliest reaction that leaves its central atom there. It has a range where a product can fall back or carry that atom off, or where the whole molecule, if it ignored its neighbours, would fill most sites but leaves within a second, as the further step that uses that state up takes a second or no time. Where r²SCAN+rVV10 has a by-product leave within that second, its calculated exit is the further step, and gives no range. By our own criterion the inhibitor stays where a lone molecule takes the layer's form within 100 s at 100 Pa, and then can't return to the gas within a second. A form that loses an H to a metal, or an acidic one to a bare metallic nitride's N or a metal's adsorbed O (whose hop to the metal is assumed), stays instead unless it's over 0.2 eV uphill in free energy, with that H adsorbed or gone as H₂ at 0.1 Pa, and always where we lack the H's energy. The layer is then taken to be complete, unless heat removes one of its molecules, or takes one over the top of a scission on a metal (other than a β hydrogen's), within a second, which may only thin it, and the precursor then has no rate. Nor has it where a form that wouldn't last crosses such a top, or loses one of two fragments other than H, sooner than it returns to the gas. Otherwise, where no form stays the surface is taken to be clean, though a few molecules may still break there, and where only another form does, whose layer wasn't calculated, the precursor has no rate. A layer is full by our own cut-off on what a further molecule gains, and a missing molecule's site is as it was before the inhibitor came. Further bonds, cross-links and reactions of a molecule's leftover ligands are left out, and only a few sorts of loss were searched. A form that has given off a by-product is assumed not to return, though on a hydroxylated oxide it might, by taking a neighbouring OH's proton.", "the_inhibitor's_fate": {"Ru(0001)": {"note": "These leave out its decomposition, which has no calculated rate.", "r²SCAN+rVV10": ["stays unless it decomposes", "stays unless it decomposes", "stays unless it decomposes"], "rev-vdW-DF2": ["stays unless it decomposes", "stays unless it decomposes", "stays unless it decomposes"], "optB88-vdW": ["stays unless it decomposes", "stays unless it decomposes", "stays unless it decomposes"]}, "SiO₂": {"r²SCAN+rVV10": ["reacts too slowly to stay", "reacts too slowly to stay", "reacts too slowly to stay"], "rev-vdW-DF2": ["reacts too slowly to stay", "reacts too slowly to stay", "reacts too slowly to stay"], "optB88-vdW": ["reacts too slowly to stay", "reacts too slowly to stay", "reacts too slowly to stay"], "HSE06-D3(BJ)": ["reacts too slowly to stay", "reacts too slowly to stay", "reacts too slowly to stay"], "ωB97M-V": ["reacts too slowly to stay", "reacts too slowly to stay", "reacts too slowly to stay"]}}, "log10_of_the_precursor's_uptake_on_Ru(0001)_over_that_on_SiO₂": {"without the inhibitor": {"r²SCAN+rVV10": [1.0, 1.8, 2.2], "rev-vdW-DF2": [2.0, 2.5, 2.8], "optB88-vdW": [0.0, 0.4, 1.0], "spread": [2.0, 2.1, 1.8]}}, "at_400_C": {"the inhibitor": "By r²SCAN+rVV10, on Ru(0001) the inhibitor stays unless it decomposes, and on SiO₂ it reacts too slowly to stay. On Ru(0001) no rate is given for the layer's loss by heat. On SiO₂ the inhibitor would react in about 10^3.9 s, so a longer dose or a slightly lower barrier would leave some of it. On SiO₂ the inhibitor's own barrier is rough, as its top is no saddle.", "without the inhibitor": "By r²SCAN+rVV10, on Ru(0001) the precursor binds by 6.0 eV and stays, and is assumed to be taken up at every collision, which is an upper limit, as any barrier on its way in is left out. On SiO₂ the precursor is taken up by reacting (O–H* + MoCl₅ → O–MoCl₄* + HCl), at about 10^2 s⁻¹. On SiO₂ that reaction may have an easier way than the one that is given, so the rate may be too low. Its calculated uptake is at least tenfold faster on Ru(0001) by r²SCAN+rVV10 and rev-vdW-DF2, but within tenfold on the two by optB88-vdW. It's over 1 s⁻¹ on both by all 3 methods."}}, "run_times": {"about": "Measured hours of all the calculations that this pair draws on, most of which other records share. A card is a GPU.", "programs": ["dft", "dft", "PET-MAD-S 1.6.0", "simple-dftd3 1.7"], "r²SCAN+rVV10": {"core_hours": 1176.35}, "rev-vdW-DF2": {"core_hours": 117.22}, "optB88-vdW": {"core_hours": 125.64}, "HSE06-D3(BJ)": {"core_hours": 4.04, "card_hours": 0.14}, "ωB97M-V": {"core_hours": 6.77, "card_hours": 0.16}, "searches, and other runs": {"core_hours": 340.98, "card_hours": 0.2}}}